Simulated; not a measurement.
{"formula": "InAlCl4", "space_group": "Pnma", "property": "relaxed structure and formation energy", "method": {"name": "r²SCAN+rVV10", "program": "dft", "known_error": "On compounds with a large volume per atom in our tests, it missed measured formation enthalpies by 0.06 eV per atom and volumes by 1.7% on average. Its competing phases and elements may have used one too. Put on one zero, their energies agreed within 0.13 meV per atom in nine of ten, but about one magnetic run in fifty ended in another state."}, "notes": ["The hull is built from a list of measured and predicted phases of these elements, in the same method. Most of those were relaxed by a learned potential and then loosely by DFT, which in a few left the potential's cell as it was.", "A label such as Cl1 counts that element's sites, in the structure's order.", "The formation energy is relative to fcc In, fcc Al and Cl₂ molecules.", "The gap of a halide in r²SCAN+rVV10 is typically 25 to 35% too narrow, by our tests."], "caution": "Some of these results are doubtful; see the notes after them.", "values": {"formation_energy_eV_per_atom": -1.607, "energy_above_hull_meV_per_atom": 0, "cohesive_energy_eV_per_atom": 3.55, "band_gap_eV": 4.24, "gap_is_direct": false, "least_direct_gap_eV": 4.29, "density_g_per_cm3": 2.78, "volume_Å3_per_atom": 28.18, "magnetic_order": "none", "dimensions_of_bonding": 3, "is_polar": false, "nearest_neighbours_Å": {"Al–Cl": 2.14, "In–Cl": 3.14}, "neighbours": {"In": "6 Cl at 3.14 to 3.34 Å [2 more Cl at 3.82 Å]", "Al": "4 Cl (1 at 2.14 and 3 at 2.15 Å) [AlCl₄ tetrahedron]", "Cl1": "1 Al at 2.15 Å and 1 In at 3.19 Å (Al–Cl–In 114°)", "Cl2": "1 Al at 2.14 Å and 1 In at 3.32 Å (Al–Cl–In 165°)", "Cl3": "1 Al at 2.15 Å and 2 In at 3.14 and 3.34 Å"}, "lowest_mixture_of_other_formulas": [{"formula": "AlCl3", "space_group": "C2/m", "share_of_atoms": 0.667, "formation_energy_eV_per_atom": -1.856, "structure_is_from": "the Materials Project"}, {"formula": "In7Cl9", "space_group": "Pa-3", "share_of_atoms": 0.296, "formation_energy_eV_per_atom": -1.137, "structure_is_from": "the Materials Project"}, {"formula": "In", "share_of_atoms": 0.037}], "energy_above_that_mixture_meV_per_atom": -33}, "measured": ["Measured at 298 K: a = 10.937 Å, b = 7.052 Å and c = 9.267 Å (Timofte and Mudring, Acta Crystallographica E, 2005; COD 2206752). The relaxed volume is 5.3% smaller. In the measured cell, the relaxed fractional coordinates put the farthest atom 0.40 Å from its measured place.", "Measured: volume 29.78 Å³/atom (298 K, diffraction)."], "structure": {"cell": {"a": 10.509, "b": 6.948, "c": 9.265}, "sites": [["In", "4c", 0.2013, 0.25, 0.2249], ["Al", "4c", 0.0667, 0.25, 0.6874], ["Cl", "4c", 0.2406, 0.25, 0.566], ["Cl", "4c", 0.4014, 0.25, 0.9473], ["Cl", "8d", 0.0667, 0.0011, 0.8247]], "relaxed_in": "r²SCAN+rVV10", "before_relaxation": {"source": "a measured one from the Crystallography Open Database", "space_group": "Pnma", "cell": {"a": 10.937, "b": 7.052, "c": 9.267}, "sites": [["In", "4c", 0.1855, 0.25, 0.1858], ["Al", "4c", 0.0673, 0.25, 0.6889], ["Cl", "4c", 0.2228, 0.25, 0.5526], ["Cl", "4c", 0.4017, 0.25, 0.9276], ["Cl", "8d", 0.075, 0.0064, 0.8238]]}}, "notes_on_the_results": {"notes": ["DFT reaches this structure both by itself and after a learned potential has taken the relaxation's first steps. No distortion of lower symmetry was looked for, except any that an order of spins or orbitals brings, so the crystal may be unstable against one.", "Its volume ends 5% smaller than in the measured structure from which it began, which is beyond the usual error.", "Through its 6 Cl, In shares edges with 2 In, and corners with 6 Al. Through its 4 Cl, Al shares corners with 6 In.", "Another structure of this formula, one built by analogy with a form of GaAlCl₄, in space group P2_1/c, lies 2 meV per atom below the crystal, which counts as a tie, and has nearly the same volume.", "No moments survive from a start with parallel spins.", "The band gap is indirect, from a point near k = (0, 0.32, 0) to the zone-boundary point k = (0, 0.5, 0.5). The least direct gap lies at a point near k = (0, 0.39, 0.28). Here k is in the reciprocal axes of the conventional cell."]}, "run_times": {"relaxation_and_ground_state": ["r²SCAN+rVV10 single point, 2 runs (24 atoms, 16 k-points, spin-polarised): 12 to 13 s each on 16 vCPUs (AMD EPYC).", "r²SCAN+rVV10 relaxation, 4 runs (24 atoms): from 9 s (12 k-points, 3 steps) to 19 s (16 k-points, 8 steps) on 16 vCPUs (AMD EPYC), summing to 50 s.", "r²SCAN+rVV10 single point with band energies, 6 runs (24 atoms, 16 k-points): from 8 s (bands at 7 k-points) to 32 s (bands at 42 k-points) on 16 vCPUs, summing to 80 s.", "Together these used 41 vCPU-minutes."]}}